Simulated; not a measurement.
{"formula": "Li3Tl3MnCl8", "space_group": "R-3m", "property": "band gap", "method": {"name": "HSE06, without phonons or spin–orbit coupling, but for the values that name the coupling", "program": "dft", "known_error": "In our tests on 44 magnetic insulators of 3d metals, HSE06 missed the measured gap, mostly an edge of absorption, by 0.7 eV on average, and was usually too wide."}, "notes": ["Whether the gap is direct is judged in the zone of the magnetic cell, which is twice as large as the crystal's primitive cell and folds its bands.", "Excitations within a partly filled d shell can absorb light far below this gap.", "That is with the moments along c, and is only an estimate, since a magnet's band edges may be other states in the two methods.", "The remaining notes are on the crystal's structure and ground state.", "r²SCAN+U+rVV10 can choose the wrong magnetic order, or give one to a crystal that really has none."], "values": {"band_gap_eV": 2.87, "gap_type": "indirect", "least_direct_gap_eV": 3.02, "band_gap_with_spin_orbit_eV": 2.72, "sizes_of_the_largest_moments_within_atomic_spheres_μB": {"Mn": 4.51}}, "structure": {"cell": {"a": 7.52, "c": 22.056}, "sites": [["Li", "9d", 0.5, 0, 0.5], ["Tl", "9e", 0.5, 0, 0], ["Mn", "3b", 0, 0, 0.5], ["Cl", "6c", 0, 0, 0.2294], ["Cl", "18h", 0.1647, 0.8353, 0.5632]], "relaxed_in": "r²SCAN+U+rVV10 (U = 1.7 eV on Mn)", "starting_structure": "a calculated one from the Alexandria database"}, "ground_state": {"method": "r²SCAN+U+rVV10", "program": "dft", "energy_above_hull_meV_per_atom": 52, "band_gap_eV": 2.36, "band_gap_with_spin_orbit_eV": 2.22, "magnetic_order": "antiferromagnetic"}, "notes_on_the_results": {"notes": ["The gap with spin–orbit coupling is HSE06's, less the 0.15 eV that the coupling takes from the gap in r²SCAN+U+rVV10 on this structure.", "The remaining notes are on the crystal's structure and ground state.", "The spins lie 7.5 Å or more apart and hardly couple, so they would be paramagnetic at all but the lowest temperatures."]}, "run_times": {"this_property": ["HSE06 single point with band energies (30 atoms, 12 k-points, bands at 7 k-points, spin-polarised): 84 s on 32 vCPUs (Intel Xeon)."]}}